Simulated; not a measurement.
{"formula": "CeCoGeH", "space_group": "P4/nmm", "property": "electric field gradients and quadrupole couplings", "method": {"name": "r²SCAN", "program": "dft", "known_error": "In our tests on 74 crystals, none a known magnet or with a U, 83 quadrupole couplings lay typically 10% from the measured ones, but small ones can be far off, and in four salts with nearly degenerate d orbitals Fe's Mössbauer splittings were mostly 1.6 to 3 times too large."}, "notes": ["The gradients are for atoms at rest. Vzz is the tensor's principal value of largest size. A coupling is the size of eQVzz/h, for the isotope's tabulated quadrupole moment Q (Stone, IAEA, INDC(NDS)-0833, 2021).", "Spin–orbit coupling is left out, which can move the gradients at and beside Ce. In our tests it moved some heavy elements' by next to nothing, and Bi's in Bi₂Se₃ by over half.", "Our tests had no ²H.", "The remaining notes are on the crystal's structure and ground state.", "r²SCAN leaves the 4f electron of trivalent Ce at the Fermi level, which can make an insulator a metal. A partly filled 4f shell has several states in r²SCAN, and a calculation can end in one that is up to 0.1 eV per atom above the lowest.", "r²SCAN can give a metal moments that are too large, or that the real one lacks, and can choose the wrong order.", "r²SCAN puts the magnetic metals Cr, Fe and Co too low in energy beside many of their compounds, so this crystal's energy above the hull may be too high."], "caution": "Some of these results are doubtful; see the notes after them.", "structure": {"origin_choice": 2, "cell": {"a": 4.034, "c": 7.552}, "sites": [["Ce", "2c", 0.25, 0.25, 0.3263], ["Co", "2a", 0.75, 0.25, 0], ["Ge", "2c", 0.25, 0.25, 0.8325], ["H", "2b", 0.75, 0.25, 0.5]], "relaxed_in": "r²SCAN", "starting_structure": "a measured one from the Crystallography Open Database"}, "values": {"sites": {"Ce": {"Vzz_1e21_V_per_m2": null}, "Co": {"Vzz_1e21_V_per_m2": -3.64, "asymmetry": 0.02, "Vzz_axis": "along c", "isotope": "59Co", "quadrupole_coupling_size_MHz": 37.0, "highest_NQR_line_MHz": 7.92}, "Ge": {"Vzz_1e21_V_per_m2": 4.34, "asymmetry": 0.11, "isotope": "73Ge", "quadrupole_coupling_size_MHz": 20.6, "highest_NQR_line_MHz": 3.42}, "H": {"Vzz_1e21_V_per_m2": -0.07, "asymmetry": 0.27, "isotope": "2H", "quadrupole_coupling_size_MHz": 0.0047, "highest_NQR_line_MHz": 0.0039}}}, "ground_state": {"method": "r²SCAN", "program": "dft", "energy_above_hull_meV_per_atom": 2, "magnetic_order": "ferrimagnetic", "kind_of_order_is_decided_in_this_method": false}, "notes_on_the_results": {"notes": ["In 10²¹ V/m², Vzz comes out as +1.07 (asymmetry 0.62) at Ce. That isn't given as a value, since the f shell may be partly filled, and this calculation can't be relied on for which of its orbitals are filled.", "By Löwdin's projections, Co's d orbitals hold 7.83 electrons, and dxy + dx²−y² − (dxz + dyz)/2 − dz² is −0.13, with z along the axis of Vzz. These counts move charge from anions to cations, so they compare only between sites with like neighbours, and to about 0.03 electron. A positive imbalance makes Vzz more positive, but uneven p orbitals, which aren't counted, often outweigh it.", "At Ge and H, a coarser mesh of k-points may change the gradient by up to a quarter, or by 0.04 × 10²¹ V/m² where it is small.", "The gradients are those of the magnetic state, whose order, uneven filling of the orbitals or slight distortion can give a site a gradient or an asymmetry that the structure's symmetry forbids. Where it makes a site's atoms differ, the largest is given. Vzz runs from +0.84 to +1.07 at Ce. An NQR line leaves out the hyperfine field of that order, which would split it.", "The remaining notes are on the crystal's structure and ground state.", "The magnetic order is undecided, since the lowest states are too close to rank with confidence.", "In its magnetic order, a distortion shifts atoms by up to 0.01 Å, which is averaged out in the structure that is given."]}, "run_times": {"this_property": ["r²SCAN single point with electric field gradients, 2 runs (8 atoms, spin-polarised): 7.7 min (1,452 k-points) and 8.8 min (3,120 k-points) on 16 vCPUs (AMD EPYC).", "r²SCAN single point (8 atoms, 784 k-points, spin-polarised): 2.5 min on 16 vCPUs (AMD EPYC).", "Together these used 5.1 vCPU-hours."]}}